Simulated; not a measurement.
{"material": "Zn(0001) on B-ended ZrB₂(0001) (aluminium diboride structure)", "family": "metal films on borides", "design": {"metal": "Zn(0001)", "substrate": "ZrB2(0001):B"}, "interface": "Zn(0001) on B-ended ZrB₂(0001) (aluminium diboride structure)", "metal_structure": "hcp", "model": "A clean film on a clean face, at 0 K. It is strained to a common cell with at least six of its atoms to a layer, and never to a smaller one or a multiple of that, even where the two lattices match, so it usually meets the face at many different sites. The work of adhesion is the work to part them, or twice the metal's surface energy if that is less. The contact angle follows from it by the Young–Dupré equation.", "method": "r²SCAN+rVV10 with PAW at 450 eV, in the DFT code. The learned potential PET-MAD searched for the face's reconstruction and the film's placing, and DFT relaxed the lowest that it found, with the ceramic's lower half held and the film's outer layers rigid. There is no dipole correction. Each material's crystal and surface energy, and an insulator's band edges, were calculated once beforehand, and aren't among this design's timed runs.", "check_against_measurements": {"summary": "The work of adhesion was compared with published wetting, mostly read at second hand (Samsonov 1973, Passerone 2006 and 2007, and others). Nearly all is of liquid drops, whose works were divided by 0.78, the median ratio of the liquids' measured tensions to the calculated surface energies. On 18 pairs, changes were 1.21 J/m² off, against 1.36 for predicting none. All 18 were calculated to wet fully, though 13 were measured at over 90°, perhaps on oxidised faces. Each value is then twice the metal's surface energy, whatever the substrate. With one disputed pair, Cu on TiB₂, the method is no better than predicting no change. The height is unchecked. Those pairs are all on TiB₂, ZrB₂ and HfB₂, so the other borides are unchecked, as are films of Sb, Bi and compounds.", "properties": {"work of adhesion": {"bar": "missed, with an error in a change of 1.21 J/m² where at most 0.45 was allowed, and 55% of signs right where 80% were needed", "least_change_taken_as_resolved": "1.3 J/m²"}}}, "work_of_adhesion_J_per_m2": 1.15, "work_to_part_J_per_m2": 2.69, "work_to_part_before_sides_relax_J_per_m2": 2.93, "work_to_part_by_PET_MAD_J_per_m2": 1.73, "given_back_as_sides_relax_J_per_m2": {"film": 0.12, "ceramic": 0.11}, "contact_angle_degrees": 0, "metal_surface_energy_J_per_m2": 0.58, "ceramic_surface_energy_mean_of_both_faces_J_per_m2": 4.35, "first_layer_above_highest_ceramic_atom_angstrom": 2.01, "first_layer_to_nearest_ceramic_atom": {"Zn–B": {"least_angstrom": 2.19, "mean_angstrom": 2.26, "film_atoms": 13, "film_atoms_near_the_least": 13, "near_means_within_angstrom": 0.35}, "Zn–Zr": {"least_angstrom": 3.22, "mean_angstrom": 4.0, "film_atoms": 13, "film_atoms_near_the_least": 1, "near_means_within_angstrom": 0.35}}, "in_the_top_angstrom_of_a_cell_of_the_bare_face": "2 B", "area_angstrom2": 78.0, "film_principal_strains": [0.0058, 0.0058], "angle_as_laid_between_film_shortest_in_plane_bond_and_face_shortest_repeat_degrees": 13.9, "k_mesh": [3, 3, 1], "structure_relaxed_by_PET_MAD": {"cell_angstrom": [[9.492, 0.0, 0.0], [4.746, 8.22, 0.0], [0.0, 0.0, 28.891]], "elements": ["B", "B", "B", "B", "B", "B", "B", "B", "B", "B", "B", "B", "B", "B", "B", "B", "B", "B", "Zr", "Zr", "Zr", "Zr", "Zr", "Zr", "Zr", "Zr", "Zr", "B", "B", "B", "B", "B", "B", "B", "B", "B", "B", "B", "B", "B", "B", "B", "B", "B", "B", "Zr", "Zr", "Zr", "Zr", "Zr", "Zr", "Zr", "Zr", "Zr", "B", "B", "B", "B", "B", "B", "B", "B", "B", "B", "B", "B", "B", "B", "B", "B", "B", "B", "Zr", "Zr", "Zr", "Zr", "Zr", "Zr", "Zr", "Zr", "Zr", "Zn", "Zn", "Zn", "Zn", "Zn", "Zn", "Zn", "Zn", "Zn", "Zn", "Zn", "Zn", "Zn", "Zn", "Zn", "Zn", "Zn", "Zn", "Zn", "Zn", "Zn", "Zn", "Zn", "Zn", "Zn", "Zn", "Zn", "Zn", "Zn", "Zn", "Zn", "Zn", "Zn", "Zn", "Zn", "Zn", "Zn", "Zn", "Zn", "Zn", "Zn", "Zn", "Zn", "Zn", "Zn", "Zn", "Zn", "Zn", "Zn", "Zn", "Zn", "Zn"], "positions_angstrom": [[4.762, 6.396, 14.312], [1.583, 0.909, 14.215], [3.172, 3.657, 14.222], [7.905, 6.377, 14.309], [4.722, 0.916, 14.263], [6.318, 3.667, 14.308], [11.087, 6.374, 14.264], [7.923, 0.934, 14.259], [9.489, 3.656, 14.217], [6.327, 7.312, 14.218], [3.146, 1.822, 14.317], [4.744, 4.565, 14.208], [9.482, 7.288, 14.256], [6.316, 1.848, 14.255], [7.915, 4.565, 14.215], [12.678, 7.31, 14.254], [9.496, 1.843, 14.32], [11.087, 4.556, 14.318], [4.752, 8.224, 12.51], [1.583, 2.741, 12.513], [3.17, 5.478, 12.511], [7.904, 8.219, 12.51], [4.742, 2.745, 12.509], [6.329, 5.481, 12.507], [11.074, 8.222, 12.528], [7.911, 2.747, 12.508], [9.493, 5.475, 12.511], [4.746, 6.395, 10.737], [1.584, 0.913, 10.731], [3.165, 3.656, 10.732], [7.911, 6.394, 10.737], [4.749, 0.913, 10.734], [6.328, 3.654, 10.737], [11.074, 6.397, 10.735], [7.908, 0.912, 10.734], [9.492, 3.655, 10.731], [6.328, 7.309, 10.732], [3.164, 1.826, 10.739], [4.745, 4.565, 10.731], [9.494, 7.308, 10.735], [6.329, 1.824, 10.734], [7.913, 4.566, 10.732], [12.654, 7.308, 10.735], [9.493, 1.827, 10.739], [11.075, 4.566, 10.739], [0.0, 0.0, 8.962], [1.582, 2.74, 8.962], [3.164, 5.48, 8.962], [3.164, 0.0, 8.962], [4.746, 2.74, 8.962], [6.328, 5.48, 8.962], [6.328, 0.0, 8.962], [7.91, 2.74, 8.962], [9.492, 5.48, 8.962], [4.746, 6.394, 7.189], [1.582, 0.914, 7.189], [3.164, 3.654, 7.189], [7.91, 6.394, 7.189], [4.746, 0.914, 7.189], [6.328, 3.654, 7.189], [11.074, 6.394, 7.189], [7.91, 0.914, 7.189], [9.492, 3.654, 7.189], [6.327, 7.307, 7.189], [3.163, 1.826, 7.189], [4.745, 4.566, 7.189], [9.491, 7.307, 7.189], [6.327, 1.826, 7.189], [7.909, 4.566, 7.189], [12.655, 7.307, 7.189], [9.491, 1.826, 7.189], [11.073, 4.566, 7.189], [9.492, 0.0, 5.5], [11.074, 2.74, 5.5], [12.655, 5.48, 5.5], [3.164, 0.0, 5.5], [4.746, 2.74, 5.5], [6.328, 5.48, 5.5], [6.328, 0.0, 5.5], [7.91, 2.74, 5.5], [9.492, 5.48, 5.5], [1.896, 1.242, 16.358], [4.4, 1.817, 16.375], [5.168, 4.431, 16.34], [5.951, 6.974, 16.343], [6.92, 2.553, 16.352], [7.771, 5.028, 16.339], [8.528, 7.486, 16.331], [9.582, 3.191, 16.357], [10.433, 5.672, 16.374], [11.063, 8.228, 15.734], [12.165, 3.781, 16.358], [12.941, 6.411, 16.349], [8.819, 0.74, 16.379], [7.052, 7.998, 18.634], [4.851, 0.391, 18.663], [5.534, 2.935, 18.633], [6.299, 5.474, 18.552], [7.362, 1.044, 18.673], [8.107, 3.559, 18.638], [8.88, 6.083, 18.61], [9.946, 1.687, 18.697], [10.684, 4.204, 18.707], [11.419, 6.766, 18.672], [3.003, 2.305, 18.707], [3.731, 4.862, 18.633], [13.972, 7.402, 18.638], [1.908, 1.259, 21.021], [4.463, 1.891, 21.021], [5.193, 4.42, 21.021], [5.923, 6.949, 21.021], [7.019, 2.523, 21.021], [7.749, 5.052, 21.021], [8.479, 7.582, 21.021], [9.574, 3.156, 21.021], [10.304, 5.685, 21.021], [11.034, 8.214, 21.021], [12.13, 3.788, 21.021], [12.86, 6.317, 21.021], [8.844, 0.626, 21.021], [7.019, 8.003, 23.391], [4.828, 0.416, 23.391], [5.558, 2.945, 23.391], [6.288, 5.474, 23.391], [7.384, 1.048, 23.391], [8.114, 3.577, 23.391], [8.844, 6.106, 23.391], [9.939, 1.68, 23.391], [10.669, 4.209, 23.391], [11.399, 6.739, 23.391], [3.003, 2.312, 23.391], [3.733, 4.842, 23.391], [13.955, 7.371, 23.391]]}, "structure_relaxed_by_DFT": {"cell_angstrom": [[9.492, 0.0, 0.0], [4.746, 8.22, 0.0], [0.0, 0.0, 28.891]], "elements": ["B", "B", "B", "B", "B", "B", "B", "B", "B", "B", "B", "B", "B", "B", "B", "B", "B", "B", "Zr", "Zr", "Zr", "Zr", "Zr", "Zr", "Zr", "Zr", "Zr", "B", "B", "B", "B", "B", "B", "B", "B", "B", "B", "B", "B", "B", "B", "B", "B", "B", "B", "Zr", "Zr", "Zr", "Zr", "Zr", "Zr", "Zr", "Zr", "Zr", "B", "B", "B", "B", "B", "B", "B", "B", "B", "B", "B", "B", "B", "B", "B", "B", "B", "B", "Zr", "Zr", "Zr", "Zr", "Zr", "Zr", "Zr", "Zr", "Zr", "Zn", "Zn", "Zn", "Zn", "Zn", "Zn", "Zn", "Zn", "Zn", "Zn", "Zn", "Zn", "Zn", "Zn", "Zn", "Zn", "Zn", "Zn", "Zn", "Zn", "Zn", "Zn", "Zn", "Zn", "Zn", "Zn", "Zn", "Zn", "Zn", "Zn", "Zn", "Zn", "Zn", "Zn", "Zn", "Zn", "Zn", "Zn", "Zn", "Zn", "Zn", "Zn", "Zn", "Zn", "Zn", "Zn", "Zn", "Zn", "Zn", "Zn", "Zn", "Zn"], "positions_angstrom": [[4.763, 6.391, 14.298], [1.585, 0.91, 14.222], [3.163, 3.659, 14.225], [7.897, 6.376, 14.298], [4.721, 0.927, 14.27], [6.318, 3.67, 14.298], [11.074, 6.368, 14.273], [7.93, 0.926, 14.268], [9.484, 3.649, 14.225], [6.322, 7.304, 14.216], [3.145, 1.825, 14.308], [4.748, 4.564, 14.21], [9.468, 7.288, 14.263], [6.322, 1.854, 14.26], [7.908, 4.57, 14.213], [12.679, 7.298, 14.261], [9.497, 1.841, 14.31], [11.082, 4.552, 14.309], [4.748, 8.219, 12.526], [1.58, 2.74, 12.521], [3.163, 5.477, 12.527], [7.905, 8.22, 12.528], [4.743, 2.743, 12.525], [6.326, 5.48, 12.506], [11.072, 8.22, 12.561], [7.911, 2.742, 12.526], [9.488, 5.477, 12.527], [4.743, 6.395, 10.744], [1.582, 0.912, 10.737], [3.164, 3.654, 10.737], [7.912, 6.395, 10.744], [4.75, 0.911, 10.741], [6.327, 3.65, 10.744], [11.072, 6.398, 10.742], [7.905, 0.91, 10.741], [9.49, 3.653, 10.737], [6.326, 7.31, 10.737], [3.164, 1.825, 10.745], [4.743, 4.564, 10.736], [9.495, 7.31, 10.74], [6.328, 1.822, 10.74], [7.912, 4.566, 10.736], [12.65, 7.308, 10.74], [9.49, 1.826, 10.745], [11.073, 4.568, 10.745], [0.0, 0.0, 8.962], [1.582, 2.74, 8.962], [3.164, 5.48, 8.962], [3.164, 0.0, 8.962], [4.746, 2.74, 8.962], [6.328, 5.48, 8.962], [6.328, 0.0, 8.962], [7.91, 2.74, 8.962], [9.492, 5.48, 8.962], [4.746, 6.394, 7.189], [1.582, 0.914, 7.189], [3.164, 3.654, 7.189], [7.91, 6.394, 7.189], [4.746, 0.914, 7.189], [6.328, 3.654, 7.189], [11.074, 6.394, 7.189], [7.91, 0.914, 7.189], [9.492, 3.654, 7.189], [6.327, 7.307, 7.189], [3.163, 1.826, 7.189], [4.745, 4.566, 7.189], [9.491, 7.307, 7.189], [6.327, 1.826, 7.189], [7.909, 4.566, 7.189], [12.655, 7.307, 7.189], [9.491, 1.826, 7.189], [11.073, 4.566, 7.189], [9.492, 0.0, 5.5], [11.074, 2.74, 5.5], [12.655, 5.48, 5.5], [3.164, 0.0, 5.5], [4.746, 2.74, 5.5], [6.328, 5.48, 5.5], [6.328, 0.0, 5.5], [7.91, 2.74, 5.5], [9.492, 5.48, 5.5], [1.896, 1.235, 16.382], [4.391, 1.797, 16.382], [5.174, 4.434, 16.35], [5.962, 6.976, 16.355], [6.9, 2.549, 16.371], [7.771, 5.018, 16.348], [8.538, 7.461, 16.356], [9.58, 3.19, 16.384], [10.448, 5.664, 16.378], [11.058, 8.223, 15.778], [12.178, 3.781, 16.379], [12.959, 6.424, 16.367], [8.815, 0.75, 16.385], [7.072, 8.004, 18.598], [4.868, 0.388, 18.602], [5.523, 2.923, 18.582], [6.301, 5.476, 18.518], [7.354, 1.036, 18.61], [8.107, 3.543, 18.595], [8.902, 6.081, 18.548], [9.951, 1.691, 18.638], [10.689, 4.207, 18.655], [11.419, 6.78, 18.614], [3.004, 2.309, 18.648], [3.721, 4.88, 18.581], [13.968, 7.423, 18.59], [1.918, 1.261, 20.878], [4.474, 1.893, 20.878], [5.204, 4.422, 20.878], [5.934, 6.951, 20.878], [7.029, 2.525, 20.878], [7.759, 5.054, 20.878], [8.49, 7.584, 20.878], [9.585, 3.158, 20.878], [10.315, 5.687, 20.878], [11.045, 8.216, 20.878], [12.14, 3.79, 20.878], [12.87, 6.319, 20.878], [8.855, 0.628, 20.878], [7.029, 8.005, 23.248], [4.839, 0.418, 23.248], [5.569, 2.947, 23.248], [6.299, 5.476, 23.248], [7.394, 1.05, 23.248], [8.124, 3.579, 23.248], [8.855, 6.108, 23.248], [9.95, 1.682, 23.248], [10.68, 4.211, 23.248], [11.41, 6.741, 23.248], [3.014, 2.314, 23.248], [3.744, 4.844, 23.248], [13.966, 7.373, 23.248]]}, "work_of_adhesion_is_capped": "The calculated work to part is larger than the metal's own work of cohesion, so the work of adhesion is the latter. The work to part is the interface's, and a margin of under about 0.1 J/m² doesn't settle which would break first.", "run_times": ["search of a film's placings with PET-MAD (133 atoms): 68 s on 16 vCPUs (Intel Xeon).", "r²SCAN+rVV10 relaxation of a slab, 5 runs (52 to 133 atoms): 24 to 267 s each on 16 vCPUs (AMD EPYC)."]}